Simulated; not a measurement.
{"formula": "La2Rh3Bi5", "space_group": "Cmc2_1", "property": "relaxed structure and formation energy", "method": {"name": "r²SCAN+rVV10", "program": "dft"}, "notes": ["A learned potential took the relaxation's first steps, and DFT finished it. No distortion of lower symmetry was looked for, except any that an order of spins or orbitals brings, so the crystal may be unstable against one.", "The values with spin–orbit coupling rest on a further run, with no atom moved. All the others leave it out. In our tests on four compounds of Pb, formation energies lay 0.12 eV per atom below measured enthalpies on average without the coupling, and 0.03 below with it.", "The hull is built from a list of measured and predicted phases of these elements, in the same method. Most of those were relaxed by a learned potential and then loosely by DFT, which in a few left the potential's cell as it was.", "In our tests the cohesive energies of 22 transition metals missed by 0.4 eV per atom on average, and a compound carries its elements' errors in proportion.", "Without spin–orbit coupling, which lowers free atoms of Tl, Pb, Bi and Po, the cohesive energy is too high.", "A label such as La1 counts that element's sites, in the structure's order.", "The formation energy is relative to double hcp La, fcc Rh and rhombohedral Bi.", "Our list of phases has no other structure of this formula, so none was compared."], "structure": {"cell": {"a": 4.708, "b": 27.222, "c": 7.611}, "sites": [["La", "4a", 0, 0.0262, 0], ["La", "4a", 0, 0.3316, 0.0315], ["Rh", "4a", 0, 0.1022, 0.7553], ["Rh", "4a", 0, 0.2734, 0.5563], ["Rh", "4a", 0, 0.4477, 0.7905], ["Bi", "4a", 0, 0.0956, 0.3767], ["Bi", "4a", 0, 0.203, 0.834], ["Bi", "4a", 0, 0.2141, 0.2572], ["Bi", "4a", 0, 0.3782, 0.5082], ["Bi", "4a", 0, 0.4545, 0.1683]], "relaxed_in": "r²SCAN+rVV10", "before_relaxation": {"source": "a calculated one from the Alexandria database", "space_group": "Cmc2_1", "cell": {"a": 4.74, "b": 27.568, "c": 7.699}, "sites": [["La", "4a", 0, 0.0263, 0], ["La", "4a", 0, 0.3319, 0.0363], ["Rh", "4a", 0, 0.1025, 0.7561], ["Rh", "4a", 0, 0.2727, 0.5582], ["Rh", "4a", 0, 0.4486, 0.7895], ["Bi", "4a", 0, 0.0955, 0.3772], ["Bi", "4a", 0, 0.2032, 0.8369], ["Bi", "4a", 0, 0.2135, 0.2599], ["Bi", "4a", 0, 0.3778, 0.5105], ["Bi", "4a", 0, 0.4541, 0.1688]]}}, "values": {"formation_energy_eV_per_atom": -0.608, "energy_above_hull_meV_per_atom": 35, "cohesive_energy_eV_per_atom": 4.47, "band_gap_eV": 0.0, "states_at_fermi_level_per_eV_per_atom": null, "unenhanced_sommerfeld_coefficient_mJ_per_K2_per_mol_of_atoms": null, "density_g_per_cm3": 11.11, "volume_Å3_per_atom": 24.38, "magnetic_order": "none", "formation_energy_with_spin_orbit_eV_per_atom": -0.567, "band_gap_with_spin_orbit_eV": 0.0, "states_at_fermi_level_with_spin_orbit_per_eV_per_atom": null, "dimensions_of_bonding": 3, "is_polar": true, "nearest_neighbours_Å": {"Rh–Bi": 2.71, "La–Rh": 2.78, "La–Bi": 3.29}, "neighbours": {"La1": "5 Rh (1 at 2.78, 2 at 3.31 and 2 at 3.56 Å) and 8 Bi at 3.32 to 3.51 Å", "La2": "10 Bi at 3.29 to 3.84 Å and 5 Rh (2 at 3.42, 1 at 3.65 and 2 at 3.71 Å) [1 more Bi at 4.18 Å]", "Rh1": "3 La (1 at 2.78 and 2 at 3.42 Å) and 6 Bi (1 at 2.81, 3 at 2.89 and 2 at 3.09 Å)", "Rh2": "7 Bi at 2.79 to 2.97 Å and 2 La at 3.71 Å", "Rh3": "5 Bi at 2.71 to 2.88 Å and 5 La (2 at 3.31, 2 at 3.56 and 1 at 3.65 Å)", "Bi1": "3 Rh (2 at 2.71 and 1 at 2.89 Å), 4 La (2 at 3.29, 1 at 3.43 and 1 at 3.45 Å) and 1 Bi at 3.35 Å", "Bi2": "4 Rh (1 at 2.81, 1 at 2.85 and 2 at 2.97 Å), 5 Bi (1 at 3.23, 2 at 3.31 and 2 at 3.49 Å) and 3 La (2 at 3.42 and 1 at 3.81 Å)", "Bi3": "3 Rh (1 at 2.79 and 2 at 2.83 Å), 4 Bi (1 at 3.23, 2 at 3.31 and 1 at 3.35 Å) and 3 La (2 at 3.38 and 1 at 3.63 Å)", "Bi4": "4 Rh (1 at 2.86, 1 at 2.88 and 2 at 3.09 Å), 3 Bi (1 at 3.32 and 2 at 3.49 Å) and 3 La (2 at 3.51 and 1 at 3.84 Å) [2 more Bi at 3.73 Å]", "Bi5": "4 Rh (1 at 2.82, 1 at 2.88 and 2 at 2.89 Å), 5 La (2 at 3.32, 2 at 3.49 and 1 at 3.50 Å) and 3 Bi (1 at 3.32 and 2 at 3.51 Å)"}, "lowest_mixture_of_other_formulas": [{"formula": "RhBi", "space_group": "P6_3/mmc", "share_of_atoms": 0.6, "formation_energy_eV_per_atom": -0.202, "structure_is_from": "the Materials Project"}, {"formula": "LaBi", "space_group": "Fm-3m", "share_of_atoms": 0.4, "formation_energy_eV_per_atom": -1.305, "structure_is_from": "the Materials Project"}], "energy_above_that_mixture_meV_per_atom": 35}, "notes_on_the_results": {"notes": ["No lower state came from starting with parallel or opposed spins.", "No value is given for the states at the Fermi level or the Sommerfeld coefficient, since the states vary too steeply with energy there for an average to describe them."], "on_the_method": {"known_error": "On compounds with a large volume per atom in our tests, it missed measured formation enthalpies by 0.06 eV per atom and volumes by 1.7% on average. Its competing phases and elements may have used any of our builds. Put on one zero, their energies agreed within 0.13 meV per atom in nine of ten, but about one magnetic run in fifty ended in another state."}}, "run_times": {"relaxation_and_ground_state": ["The learned potential PET-MAD, first guess at the structure, which DFT may not use (20 atoms): 19 s on 4 vCPUs (AMD EPYC).", "r²SCAN+rVV10 single point (20 atoms, 20 k-points, spin-polarised): 77 s on 4 vCPUs (Intel Xeon).", "r²SCAN+rVV10 single point, 11 runs: from 13 s (20 atoms, 80 k-points, light settings) to 2.9 min (40 atoms, 50 k-points, spin-polarised, light settings) on 16 vCPUs, summing to 9.8 min.", "r²SCAN+rVV10 relaxation (20 atoms, 80 k-points, 7 steps): 56 s on 16 vCPUs (Intel Xeon).", "r²SCAN+rVV10 single point with band energies (20 atoms, 135 k-points, bands at 118 k-points): 77 s on 16 vCPUs (Intel Xeon).", "r²SCAN+rVV10 single point with density of states (20 atoms, 48 k-points, 384-point k-mesh for the density of states): 74 s on 16 vCPUs (Intel Xeon).", "r²SCAN+rVV10+SOC single point with density of states (20 atoms, 48 k-points, 384-point k-mesh for the density of states): 3.2 min on 16 vCPUs (Intel Xeon).", "Together these used 4.5 vCPU-hours."]}}